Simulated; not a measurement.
{"formula": "Co8N", "space_group": "Fm-3m", "property": "orbital make-up of the electronic states", "method": {"name": "r²SCAN, with Löwdin's projections of the states", "program": "our DFT code", "known_error": "In our tests on 61 crystals, our DFT code and VASP agreed within 0.05 eV on a centre and 1 point on a share nine times in ten, but another choice of orbitals often changes a share by 10 to 60% of itself, and typically moves a centre by 0.1 eV, or by 0.3 for an early metal's d and 0.7 for a metal's p."}, "notes": ["Our DFT code projects the states on free atoms' orbitals, made orthogonal by Löwdin's method, and our own script averages over energy, so counts and shares are approximate.", "A shell's centre is the mean energy of the middle 80% of its filled states, over all its element's atoms, and its marks are the means around their 10% and 90% points. Its count includes its share of the bonds, so a formally empty shell has one too.", "What a shell has below the lowest energy that is counted, as in the 2s bands of N, O and F, is left out, so its count can be short.", "Energies are from the Fermi level, and states are counted down to −12 eV. A shell may have gaps between its marks, so its centre is a mean and needn't be a level. Weight in a distant band can pull a mark far out, and the centre too.", "Densities of states are of both spins, and are converged to about 5%, except beside narrow peaks and in dips. Those at the Fermi level are averaged over about 0.1 eV, so beside a steep edge they take in its tail.", "The rest of the states lies in shells that aren't named, such as most elements' outer s, or in no orbital, as between the atoms. Most metals' empty p shells aren't projected on, so their neighbours' counts and shares take in part of that weight.", "The remaining notes are on the crystal's structure and ground state.", "r²SCAN can give a metal moments that are too large, or that the real one lacks, and can choose the wrong order.", "r²SCAN puts the magnetic metals Cr, Fe and Co too low in energy beside many of their compounds, so this crystal's energy above the hull may be too high."], "structure": {"cell": {"a": 7.171}, "sites": [["Co", "8c", 0.25, 0.25, 0.25], ["Co", "24e", 0.2617, 0, 0], ["N", "4a", 0, 0, 0]], "relaxed_in": "r²SCAN", "starting_structure": "a calculated one from the Open Quantum Materials Database"}, "values": {"filled_shells": {"Co 3d": {"electrons_per_atom": 7.7, "centre_eV": -2.86, "lower_mark_eV": -5.1, "upper_mark_eV": -0.9}, "N 2p": {"electrons_per_atom": 4.3, "centre_eV": -7.16, "lower_mark_eV": -8.6, "upper_mark_eV": -2.3}}, "states_at_the_fermi_level_per_eV_per_atom": 0.77, "mean_states_per_eV_per_atom_in_ranges_from_the_fermi_level": {"−1.5 to 0 eV": 0.96, "−0.3 to 0 eV": 0.58, "0 to 0.3 eV": 0.97, "0 to 1.5 eV": 1.06}, "shares_at_the_fermi_level_percent": {"Co 3d": 88, "N 2p": 3, "the rest": 8}, "states_at_the_fermi_level_per_eV_per_atom_of_its_element": {"Co 3d": 0.77, "N 2p": 0.24}}, "ground_state": {"method": "r²SCAN", "program": "our DFT code", "energy_above_hull_meV_per_atom": 86, "magnetic_order": "ferromagnetic"}, "notes_on_the_results": {"notes": ["Within 1.5 eV of the Fermi level the density of states, per eV and atom and averaged over about 0.1 eV, is highest (1.40) at +0.90 eV. It stays above half of that from −0.08 to +1.28 eV. Within 1.5 eV of the Fermi level it is lowest (0.51) at −0.20 eV."]}, "run_times": {"this_property": ["Our DFT code, r²SCAN single point with density of states (9 atoms, 9×9×9 k-mesh, 16×16×16 k-mesh for the density of states, spin-polarised): 24 s on 16 vCPUs (AMD EPYC)."]}}